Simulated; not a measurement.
{"formula": "Gd3Bi2O8", "space_group": "Cm", "property": "effective masses", "method": {"name": "HSE06 without spin–orbit coupling or phonons, as the bare bands' conductivity masses, averaged over each edge's carriers at 300 K", "program": "dft"}, "notes": ["The masses are averaged over any magnetic domains, with the moments held in their order, which a real crystal may have lost at 300 K.", "Holes at 300 K, from the DFT code's levels in HSE06, without spin–orbit coupling, which isn't set up here for magnets. The sums are on a k-mesh of 1,600 points, which is filled where there are carriers. HSE06's levels were found at 706 distinct points, and give a gap of 0.69 eV.", "Spin–orbit coupling on its heavy atoms can change the masses markedly.", "The remaining notes are on the crystal's structure and ground state.", "The ground state's band edges weren't searched for again with spin–orbit coupling, so its gap with that may be too wide. The ground state's two gaps alone don't show whether spin–orbit coupling has inverted the bands.", "r²SCAN can choose the wrong magnetic order, or give one to a crystal that really has none."], "caution": "Some of these results are doubtful; see the notes after them.", "structure": {"cell": {"a": 13.104, "b": 3.734, "c": 9.614, "beta": 120.55}, "sites": [["Gd", "2a", 0, 0, 0], ["Gd", "2a", 0.1676, 0, 0.7516], ["Gd", "2a", 0.5547, 0, 0.374], ["Bi", "2a", 0.3814, 0, 0.6202], ["Bi", "2a", 0.7774, 0, 0.1813], ["O", "2a", 0.1718, 0, 0.5052], ["O", "2a", 0.1975, 0, 0.0166], ["O", "2a", 0.3558, 0, 0.3379], ["O", "2a", 0.372, 0, 0.8586], ["O", "2a", 0.5814, 0, 0.6364], ["O", "2a", 0.6047, 0, 0.168], ["O", "2a", 0.9488, 0, 0.1958], ["O", "2a", 0.975, 0, 0.7412]], "relaxed_in": "r²SCAN", "starting_structure": "a calculated one from the Materials Project"}, "values": {"electron_mass_mₑ": 1.4, "electron_mass_in_the_lightest_direction_mₑ": 0.61, "electron_mass_in_the_heaviest_direction_mₑ": 4.3, "electron_density_of_states_mass_mₑ": 1.6, "effective_density_of_conduction_states_at_300_K_per_cm3": 5.3e+19, "hole_mass_mₑ": 1.5, "hole_mass_in_the_lightest_direction_mₑ": 0.61, "hole_mass_in_the_heaviest_direction_mₑ": 10, "hole_density_of_states_mass_mₑ": 3.0, "effective_density_of_valence_states_at_300_K_per_cm3": 1.3e+20}, "ground_state": {"method": "r²SCAN", "program": "dft", "energy_above_hull_meV_per_atom": 98, "magnetic_order": "antiferromagnetic"}, "notes_on_the_results": {"notes": ["Electrons at 300 K, from the DFT code's levels in HSE06, without spin–orbit coupling, which isn't set up here for magnets. The sums are on a k-mesh of 1,600 points, which is filled where there are carriers. HSE06's levels were found at 590 distinct points, and give a gap of 0.69 eV.", "Over all their valleys, the conductivity mass is 0.61 mₑ along b, 2.86 at 12° from the normal to the bc plane and 4.31 at 12° from c, with a harmonic mean of 1.36. The density-of-states mass is 1.64 mₑ, and so the complexity factor is 1.3, which is that mass over the conductivity mass's harmonic mean in all three directions, both unrounded, to the power 3/2. Among the calculated states within 0.1 eV of the edge, the next band of its spin lies at least 2.67 eV higher at the same wavevector.", "The magnetic cell is twice as large as the crystal's primitive cell. That folds the bands, so the next band can be the same one, brought from another wavevector.", "Over all their valleys, the conductivity mass is 0.61 mₑ along b, 3.13 at 24° from the normal to the ab plane and 10.3 at 24° from a, with a harmonic mean of 1.46. The density-of-states mass is 2.95 mₑ, and so the complexity factor is 2.9, which is that mass over the conductivity mass's harmonic mean in all three directions, both unrounded, to the power 3/2. Among the calculated states within 0.1 eV of the edge, the next band of its spin lies at least 0.49 eV lower at the same wavevector.", "The remaining notes are on the crystal's structure and ground state.", "In r²SCAN, a gap as narrow as this crystal's is often half the real one, or less."], "on_the_method": {"known_error": "We have no test on magnets or on so narrow a gap, and in our tests on 15 crystals without moments and with gaps over 1 eV, HSE06's electron masses were typically 10% from the measured ones, while holes' are less sure."}}, "run_times": {"this_property": ["HSE06 single point with band energies, 179 runs (26 atoms, 18 k-points, spin-polarised): from 9.2 min to 24 min (both of those: bands at 5 k-points) on 16 vCPUs, summing to 46 h.", "PBEsol+U single point, 2 runs (26 atoms, 8 k-points, spin-polarised): 15 to 36 s each on 4 vCPUs (AMD EPYC).", "PBEsol+U search for the lowest filling of the orbitals (26 atoms, 8 k-points, spin-polarised, light settings): 56 s on 4 vCPUs (AMD EPYC).", "Together these used 733 vCPU-hours."]}}